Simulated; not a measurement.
{"formula": "VFeZn", "space_group": "P3m1", "property": "optical response and colour of a metal", "method": {"name": "r²SCAN", "program": "dft", "known_error": "In our tests on 21 metals, its reflectance near 633 nm missed the measured one by 4 percentage points in the median, but by 19 to 28 in copper, TiN and AuAl₂, and in an earlier test by 38 in VN."}, "notes": ["The spectrum is that of independent particles, without local fields or spin–orbit coupling. The free electrons' damping isn't calculated, but taken as 0.1 eV. The transitions between bands are smeared by 0.1 eV, and their lifetimes, which would smooth peaks and dips, are left out.", "A reflectance is a flat surface's at normal incidence, and the colour is that of its mirror reflection in daylight. They and ε are means over polarisations. The film is free-standing and has that mean ε, and the sunlight is AM1.5G. The sphere is far smaller than the wavelength, and a value for a range is a mean over photon energy. The dip is the lowest clear local minimum from 390 to 750 nm, and its place is only rough.", "These are the figures of the magnetic order that is given, and can change much with that order. The plasma energy and colour can be far off if the moments are false.", "The lowest plasmon is taken as the first energy at which ε₁ rises through zero with an ε₂ under 2, or under 5 if that zero is sharp. The strongest peak of energy loss can lie far higher. Over 8 eV ε₁ often grazes zero, so the plasmon can be many eV wide, and another zero could have counted. Its energy hasn't been tested against measurement.", "The remaining notes are on the crystal's structure and ground state.", "r²SCAN puts the magnetic metals Cr, Fe and Co too low in energy beside many of their compounds, so one that has been made can seem unstable, most of all where that element is among its competing phases.", "r²SCAN can give a metal moments that are too large, or that the real one lacks, and can choose the wrong order."], "values": {"unscreened_plasma_energy_of_free_electrons_eV": 3.98, "least_unscreened_plasma_energy_over_polarisations_eV": 3.63, "polarisation_of_plasmon_and_onset": "along c", "lowest_plasmon_eV": 15.96, "interband_onset_eV": null, "reflectance_percent": {"450 nm": 54, "550 nm": 59, "633 nm": 57, "650 nm": 57}, "permittivity_at_633_nm": {"ε1": 4.3, "ε2": 28}, "dip_in_reflectance": {"wavelength_nm": 740, "reflectance_percent": 54}, "interband_ε2": {"0.5 eV": 46, "0.75 eV": 35, "1 eV": 40, "1.25 eV": 34, "1.5 eV": 26, "2 eV": 28, "3 eV": 17, "5 eV": 6.5}, "colour_CIELAB": {"L*": 81, "a*": -2, "b*": 4, "C*": 4}, "sunlight_absorbed_by_an_opaque_piece_percent": 42, "daylight_through_a_10_nm_film_percent": 17, "width_of_hyperbolic_range_eV": 0.0, "absorption_of_a_small_sphere_in_water_um2_per_um3": {"400 to 700 nm": 12, "700 to 1350 nm": 4.5}, "mean_interband_ε2_from_800_to_2500_nm": 36}, "structure": {"cell": {"a": 4.188, "c": 2.509}, "sites": [["V", "1a", 0, 0, 0], ["Fe", "1b", "1/3", "2/3", 0.2702], ["Zn", "1c", "2/3", "1/3", 0.5793]], "relaxed_in": "r²SCAN", "starting_structure": "a calculated one from the Alexandria database"}, "ground_state": {"method": "r²SCAN", "program": "dft", "energy_above_hull_meV_per_atom": 94, "magnetic_order": "ferrimagnetic"}, "notes_on_the_results": {"notes": ["The free electrons' plasma energy is 3.98 eV (3.6 across c and 4.6 along c). The plasmon is given for light polarised along c, where the crystal conducts best. That polarisation's ε₁ first rises through zero at 0.83 eV, but with an ε₂ of 44 that is too damped to count as a plasmon. The lowest zero that is sharp, or has little loss, is the plasmon at 15.96 eV.", "Up to 8 eV, the mean ε₂ of the transitions between bands has a local peak of 6.4 at 7.2 eV. For light polarised along c, the ε₂ of the transitions between bands is already over 1 at 0.3 eV, the lowest energy that is looked at, so no onset is given. A clear window, in which it stays under 1 just above the plasmon, is looked for only where the plasmon lies under 5 eV.", "At 633 nm, depending on the polarisation, it reflects 56% across c and 59% along c, a contrast of 3 points.", "The absorption of a small sphere of it in water has no strong, clear peak between 0.5 and 5 eV, but rises to 82 μm² per μm³ by 5 eV. The sphere's plasmon needs ε₁ near −3.5 and a small ε₂.", "From 2.60 eV to 3.17 eV, ε₁ is negative for one polarisation and positive for another, and that is the widest of several such stretches. But to count as hyperbolic it has to be larger in size than ε₂ in both, and no such range is 0.05 eV wide. Within that stretch it comes nearest at 3.00 eV, where ε is −2.6 + 16i across c and 3.0 + 19i along c."]}, "run_times": {"this_property": ["r²SCAN single point with independent-particle optics (3 atoms, 6,318 k-points, 45 bands, k·p interpolation between the k-points, spin-polarised): 3.5 min on 4 vCPUs (Intel Xeon)."]}}